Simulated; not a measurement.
{"formula": "La2Mg4PdAu", "space_group": "Amm2", "property": "Mössbauer parameters", "of": {"nucleus": "197Au"}, "method": {"name": "r²SCAN", "program": "dft", "known_error": "Those of linear gold(I) were 11 to 38% too small, and those of square-planar gold(III) up to 1.9 mm/s off, most of all where the measured one is near zero."}, "notes": ["Spin–orbit coupling is left out, which can move the gradients at and beside Au. In our tests it moved some heavy elements' by next to nothing, and Bi's in Bi₂Se₃ by over half.", "The line was fitted to shifts from −1.47 to +2.45 mm/s, so one outside that range may be further off."], "values": {"sites": {"Au": {"isomer_shift_mm_per_s": null, "quadrupole_splitting_mm_per_s": 3.17, "Vzz_1e21_V_per_m2": 29.5, "asymmetry": 0.29, "Vzz_axis": "along c (towards a neighbouring La)"}}}, "structure": {"cell": {"a": 8.284, "b": 4.455, "c": 10.528}, "sites": [["La", "2a", 0, 0, 0], ["La", "2b", 0.5, 0, 0.1154], ["Mg", "4c", 0.1919, 0, 0.7105], ["Mg", "4c", 0.3011, 0, 0.4029], ["Pd", "2a", 0, 0, 0.279], ["Au", "2b", 0.5, 0, 0.8271]], "relaxed_in": "r²SCAN", "starting_structure": "a calculated one from the Open Quantum Materials Database"}, "ground_state": {"method": "r²SCAN", "program": "dft", "energy_above_hull_meV_per_atom": 0, "magnetic_order": "none"}, "notes_on_the_results": {"notes": ["The parameters are for atoms at rest. Velocities are for the γ ray of 77.3 keV. The splitting has the sign of eQVzz, for the ground level's tabulated quadrupole moment Q of +547 mb (Stone, IAEA, INDC(NDS)-0833, 2021).", "At Au the isomer shift comes out as +6.41 mm/s.", "By Löwdin's projections in the DFT code, Au's d orbitals hold 9.69 electrons, and dxy + dx²−y² − (dxz + dyz)/2 − dz² is +0.04, with z along the axis of Vzz. These counts move charge from anions to cations, so they compare only between sites with like neighbours, and to about 0.03 electron. A positive imbalance makes Vzz more positive, but uneven p orbitals, which aren't counted, often outweigh it.", "The isomer shift is against a source in Pt, from the density at the nucleus by a straight line that is fitted to the measured shifts of 12 sites. It misses those by nearly a fifth of their range, so the shift isn't given as a value."]}, "run_times": {"this_property": ["r²SCAN single point with electric field gradients (8 atoms, 2,000 k-points): 5.8 min on 4 vCPUs (Intel Xeon).", "r²SCAN single point with electric field gradients on a coarser k-mesh as a check (8 atoms, 1,024 k-points): 3.0 min on 4 vCPUs (Intel Xeon).", "r²SCAN single point (8 atoms, 480 k-points): 45 s on 4 vCPUs (AMD EPYC).", "Together these used 38 vCPU-minutes."]}}